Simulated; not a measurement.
{"formula": "ZnSiP2", "space_group": "I-42d", "property": "relaxed structure and ground state", "method": {"name": "r²SCAN+rVV10", "program": "dft", "in_general": "The crystal is relaxed with density functional theory in a plane-wave PAW code, using r²SCAN+rVV10, with spin. That is r²SCAN, a meta-GGA functional, with the nonlocal rVV10 term for dispersion forces. DFT starts from a learned potential's guess (PET-MAD or PET-OMat) where that lies near the starting structure, and from the starting structure too where the guess goes far. A few collinear magnetic orders are tried wherever a moment survives, and the relaxation keeps the starting symmetry unless such an order lowers it. All this is at 0 K, for perfectly ordered crystals, without zero-point energy, spin–orbit coupling or a Hubbard U."}, "values": {"volume_Å3_per_atom": 18.77, "density_g_per_cm3": 3.44, "formation_energy_eV_per_atom": -0.395, "cohesive_energy_eV_per_atom": 3.79, "band_gap_eV": 1.49, "least_direct_gap_eV": 1.49, "magnetic_order": "none"}, "structure": {"cell": {"a": 5.363, "c": 10.441}, "sites": [["Zn", "4a", 0, 0, 0], ["Si", "4b", 0, 0, 0.5], ["P", "8d", 0.2663, 0.25, 0.125]], "relaxed_in": "r²SCAN+rVV10", "starting_structure": "a calculated one from the Open Quantum Materials Database", "before_relaxation": {"space_group": "I-42d", "cell": {"a": 5.412, "c": 10.493}, "sites": [["Zn", "4a", 0, 0, 0], ["Si", "4b", 0, 0, 0.5], ["P", "8d", 0.2675, 0.25, 0.125]]}}, "notes_on_the_results": {"notes": ["Relaxed ZnSiP₂: space group I-42d, 8 atoms in the primitive cell, 18.77 Å³ per atom, 3.44 g/cm³", "Neighbours: Zn has 4 P at 2.35 Å [ZnP₄ tetrahedron]. Si has 4 P at 2.25 Å [SiP₄ tetrahedron]. P has 2 Si at 2.25 Å and 2 Zn at 2.35 Å. The shortest Zn–Zn distance is 3.74 Å, Zn–Si 3.74 Å and Si–Si 3.74 Å.", "Formation energy: −0.395 eV per atom, from hcp Zn (space group P6_3/mmc), Si (space group Fd-3m) and black P (space group Cmce; measured enthalpies start from red P or else from white P, which lies higher).", "Magnetism: no moments survive from a start with parallel spins.", "Band gap (r²SCAN+rVV10): 1.49 eV, direct, at Γ."]}, "run_times": {"this_calculation": ["r²SCAN+rVV10 single point, 2 runs (8 atoms): 5 s (75 k-points, spin-polarised) and 6 s (245 k-points) on 4 vCPUs (AMD EPYC).", "r²SCAN+rVV10 relaxation (8 atoms, 75 k-points, 5 steps): 6 s on 4 vCPUs (AMD EPYC).", "r²SCAN+rVV10 single point with band energies, 2 runs (8 atoms, 75 k-points): 5 s (bands at 11 k-points) and 8 s (bands at 61 k-points) on 4 vCPUs (AMD EPYC).", "Together these used 2.0 vCPU-minutes."]}}